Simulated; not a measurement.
{"formula": "K2LiP", "space_group": "Cmcm", "property": "relaxed structure and formation energy", "method": {"name": "r²SCAN+rVV10", "program": "dft"}, "notes": ["A learned potential took the relaxation's first steps, and DFT finished it. No distortion of lower symmetry was looked for, except any that an order of spins or orbitals brings, so the crystal may be unstable against one.", "The hull is built from a list of measured and predicted phases of these elements, in the same method. Most of those were relaxed by a learned potential and then loosely by DFT, which in a few left the potential's cell as it was.", "The formation energy is relative to bcc K, bcc Li and black P (measured enthalpies usually start from red P or else from white P, which lies higher).", "Our list of phases has no other structure of this formula, so none was compared.", "The gap in r²SCAN+rVV10 is typically 20 to 30% too narrow, by our tests."], "values": {"formation_energy_eV_per_atom": -0.514, "energy_above_hull_meV_per_atom": 0, "cohesive_energy_eV_per_atom": 2.27, "band_gap_eV": 1.39, "gap_is_direct": false, "least_direct_gap_eV": 1.61, "density_g_per_cm3": 1.72, "volume_Å3_per_atom": 27.99, "magnetic_order": "none", "dimensions_of_bonding": 3, "is_polar": false, "nearest_neighbours_Å": {"Li–P": 2.39, "K–K": 3.27}, "neighbours": {"K": "5 K (1 at 3.27, 2 at 3.56 and 2 at 3.82 Å), 4 P (1 at 3.38, 1 at 3.47 and 2 at 3.48 Å) and 4 Li (2 at 3.63 and 2 at 3.73 Å)", "Li": "2 P at 2.39 Å (180° apart), 2 Li at 2.90 Å and 8 K (4 at 3.63 and 4 at 3.73 Å)", "P": "2 Li at 2.39 Å (75° apart) and 8 K (2 at 3.38, 2 at 3.47 and 4 at 3.48 Å)"}, "lowest_mixture_of_other_formulas": [{"formula": "K3P", "space_group": "P6_3/mmc", "share_of_atoms": 0.5, "formation_energy_eV_per_atom": -0.36, "structure_is_from": "the Materials Project"}, {"formula": "KLi2P", "space_group": "Pmmn", "share_of_atoms": 0.5, "formation_energy_eV_per_atom": -0.661, "structure_is_by_analogy": true}], "energy_above_that_mixture_meV_per_atom": -4}, "structure": {"cell": {"a": 9.815, "b": 7.86, "c": 5.806}, "sites": [["K", "8g", 0.1666, 0.3686, 0.25], ["Li", "4a", 0, 0, 0], ["P", "4c", 0, 0.7586, 0.25]], "relaxed_in": "r²SCAN+rVV10", "before_relaxation": {"source": "a calculated one, made by putting other elements into a structure from the Materials Project or the Crystallography Open Database and relaxing it with the learned potential PET-OMat", "space_group": "Cmcm", "cell": {"a": 9.956, "b": 7.881, "c": 5.913}, "sites": [["K", "8g", 0.1691, 0.3667, 0.25], ["Li", "4a", 0, 0, 0], ["P", "4c", 0, 0.7595, 0.25]]}}, "notes_on_the_results": {"notes": ["No moments survive from a start with parallel spins.", "The band gap is indirect, from the zone-boundary point k = (1, 0, 0) to Γ. The least direct gap lies at Γ. Here k is in the reciprocal axes of the conventional cell."], "on_the_method": {"known_error": "On compounds with a large volume per atom in our tests, it missed measured formation enthalpies by 0.06 eV per atom and volumes by 1.7% on average. Its competing phases and elements may have used any of our builds. Put on one zero, their energies agreed within 0.13 meV per atom in nine of ten, but about one magnetic run in fifty ended in another state."}}, "run_times": {"relaxation_and_ground_state": ["The learned potential PET-MAD, first guess at the structure, which DFT may not use (8 atoms): 9 s on 4 vCPUs (AMD EPYC).", "r²SCAN+rVV10 single point, 2 runs (8 atoms): 7 s (36 k-points, spin-polarised) and 10 s (180 k-points) on 4 vCPUs (Intel Xeon).", "r²SCAN+rVV10 relaxation (8 atoms, 36 k-points, 5 steps): 7 s on 4 vCPUs (Intel Xeon).", "r²SCAN+rVV10 single point with band energies, 2 runs (8 atoms, 36 k-points): 8 s (bands at 8 k-points) and 12 s (bands at 70 k-points) on 4 vCPUs (Intel Xeon).", "Together these used 3.5 vCPU-minutes."]}}